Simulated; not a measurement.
{"formula": "Sr2InIO6", "space_group": "C2/m", "property": "band gap", "method": {"name": "HSE06, without phonons or spin–orbit coupling, but for the values that name the coupling", "program": "dft", "known_error": "In our tests on 31 oxides and halides of Zn, Cd, Ga, In, Ge, Sn or Sb, HSE06's gap was nearly always narrower than the measured one, by 0.55 eV on average."}, "notes": ["The change that spin–orbit coupling makes to the gap is from HSE06 made self-consistent with it.", "Coordinates of k are in the reciprocal axes of the conventional cell."], "structure": {"cell": {"a": 10.136, "b": 5.853, "c": 5.903, "beta": 125.43}, "sites": [["Sr", "4i", 0.2498, 0, 0.7363], ["In", "2a", 0, 0, 0], ["I", "2d", 0, 0.5, 0.5], ["O", "4i", 0.2553, 0, 0.1637], ["O", "8j", 0.0519, 0.2534, 0.3068]], "relaxed_in": "r²SCAN", "starting_structure": "a calculated one, made by putting other elements into a structure from the Materials Project or the Crystallography Open Database and relaxing it with the learned potential PET-OMat"}, "values": {"band_gap_eV": 1.92, "gap_type": "indirect", "valence_top_at": "zone-boundary point k = (0.5, 0.5, −0.5)", "conduction_bottom_at": "zone-boundary point k = (1, 0, −0.5)", "least_direct_gap_eV": 2.75, "least_direct_gap_at": "zone-boundary point k = (0.5, 0.5, 0)", "band_gap_with_spin_orbit_eV": 1.86, "least_direct_gap_with_spin_orbit_eV": 2.68}, "ground_state": {"method": "r²SCAN", "program": "dft", "energy_above_hull_meV_per_atom": 176, "band_gap_eV": 1.42, "band_gap_with_spin_orbit_eV": 1.36, "magnetic_order": "none"}, "run_times": {"this_property": ["HSE06 single point with band energies, 2 runs (10 atoms): 6 s (3×3×3 k-mesh, bands at 3 k-points) and 15 s (5×5×5 k-mesh, bands at 6 k-points) on 16 vCPUs (Intel Xeon).", "HSE06+SOC single point with band energies (10 atoms, 3×3×3 k-mesh, bands at 3 k-points): 24 s on 16 vCPUs (AMD EPYC).", "Together these used 12 vCPU-minutes."]}}